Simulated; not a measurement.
{"formula": "MgPdAl", "space_group": "Pbcm", "property": "Bader charges", "method": {"name": "r²SCAN, with Bader's analysis of the density", "program": "our DFT code", "known_error": "In our tests on over 100 crystals, our DFT code's and VASP's mean charges of an element differed by 0.01 e in the median, and by about 0.3 e at most, in perchlorates, where our DFT code's match a calculation with all the electrons."}, "notes": ["A Bader charge is not an oxidation state: in a salt it's usually smaller, and in an alloy it also counts how the atoms share the space.", "Our own script averages the atoms' charges, and gives any maximum of the density on a bond between two like atoms of a non-metal or metalloid to those atoms.", "Electrons between the atoms, as in an electride, count as an atom's unless the density has a maximum there."], "values": {"mean_charges_e": {"Mg": 1.57, "Pd": -2.83, "Al": 1.26}, "mean_basin_volumes_Å3": {"Mg": 6.6, "Pd": 33.3, "Al": 11.4}}, "structure": {"cell": {"a": 5.184, "b": 7.497, "c": 5.28}, "sites": [["Mg", "4d", 0.1447, 0.1015, 0.25], ["Pd", "4d", 0.3524, 0.463, 0.25], ["Al", "4c", 0.643, 0.25, 0]], "relaxed_in": "r²SCAN", "starting_structure": "a guess, made by putting other elements into another crystal's structure, and relaxing or resizing it with learned potentials"}, "ground_state": {"method": "r²SCAN", "program": "our DFT code", "energy_above_hull_meV_per_atom": 40, "magnetic_order": "none"}, "notes_on_the_results": {"notes": ["The remaining notes are on the crystal's structure and ground state.", "Another structure of this formula, one from Alexandria in space group Imma, lies 21 meV per atom below the crystal."]}, "run_times": {"this_property": ["Our DFT code, r²SCAN single point with Bader charges (12 atoms, 420 k-points): 51 s on 4 vCPUs (Intel Xeon)."]}}